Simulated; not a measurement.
{"title": "The residual resistivity of Al3Sc (L12) with a long-range order of 0.90", "composition, at.%": {"Sc": 25.0, "Al": 75.0}, "the perfect crystal": "Al3Sc (L12), Pm-3m (221)", "series": ["The residual resistivity of Al3Sc (L12) as it loses its order", "The residual resistivity of aluminides with a long-range order of about 0.9"], "method": "The Kubo–Greenwood formula, summed by our own script on the levels and velocities of plane-wave PAW DFT in VASP 6.6.1, in r²SCAN, PBEsol and LDA, all on structures that PBEsol relaxed at 400 eV on 2×2×2 k-points. Each method has one self-consistent run on each cell, on 8 other inequivalent k-points, at 400 eV, with a Gaussian smearing of 0.1 eV and the PBE PAW datasets Al and Sc_sv. The runs have no spin, and no moments were tried. A periodic cell conducts perfectly by itself, so each one's conductivity, as a mean over directions, was summed with an added scattering rate η of 0.1 to 0.5 eV (a Lorentzian's half width), and fitted to 1/(ρ + aη) + cη. The result is the cells' mean ρ, and the extrapolation is our own. The atoms are at rest, so it leaves out phonons, as well as grain boundaries, surfaces, spin–orbit coupling and localisation beyond the cell.", "structures found by": "Three supercells of different shapes each had 52 Sc and 156 Al sites. In each, 4 random atoms of each element swapped places. The long-range order is 1 less the shares of each element's sites that hold the other, so that 0 is random. Each cell was shaken and relaxed on the learned potential PET-MAD, and PBEsol then relaxed its atoms and its cell. The disorder is frozen in, and wasn't annealed. We didn't calculate whether the crystal would hold so much, or would hold it in this form, so a real film may instead have other defects, clusters or a second phase.", "our tests": "We compared about 680 of our results with about 3 defects for each 100 sites, in PBEsol, with the dilute limit by another method and program, which they needn't match exactly. In hosts with ample carriers, about 530 defects with no spin gave a median of 0.99 times that limit, with four fifths between 0.78 and 1.22 times, and all between 0.3 and 2.5. Another 70 weak scatterers, whose limit is under 5 µΩ·cm, gave 0.8 to 2.3 times, and 34 that were run with spin 0.2 to 1.9. In semimetals and other hosts with few carriers, 46 gave 0.1 to 3.3 times. That leaves out the cases that we call unresolved and ten whose guests lay in another place, and no larger amount was compared. The functionals share these errors, so their spread is no bound on them.", "lab check": "This method narrowly passed its lab check on crystals. r²SCAN (or PBEsol, for three with moments) was off by a factor of 1.32 on average, where our limit for passing is 1.35, against the measured residual resistivities of 21 crystals with 2 to 26% of vacancies or solutes. It gave 0.6 to 1.3 times the measured value, but 3.5 times for one nitride whose perfect crystal is unstable. It put in the right order all ten pairs that differ only in amount, and whose measured values differ by over 20%. None had interstitials or exchanged atoms, and none was of NiAl, TiN, Ru, Mo, Rh or Ir.", "results": {"r²SCAN": {"the residual resistivity, in µΩ·cm": 44.2, "the same from each cell alone, µΩ·cm": [43.5, 48.0, 41.1], "the same from η of 0.2 to 0.6 eV, µΩ·cm": 47.4, "the same for the perfect crystal, which should give zero, µΩ·cm": 0.2, "states at the Fermi level, per eV and atom": 0.38, "the perfect crystal's states there": 0.29, "energy over the perfect crystal, eV per atom": 0.065}, "PBEsol": {"the residual resistivity, in µΩ·cm": 46.5, "the same from each cell alone, µΩ·cm": [46.8, 49.6, 43.3], "the same from η of 0.2 to 0.6 eV, µΩ·cm": 49.9, "the same for the perfect crystal, which should give zero, µΩ·cm": 0.3, "states at the Fermi level, per eV and atom": 0.41, "the perfect crystal's states there": 0.31, "energy over the perfect crystal, eV per atom": 0.061}, "LDA": {"the residual resistivity, in µΩ·cm": 48.0, "the same from each cell alone, µΩ·cm": [48.2, 50.7, 45.0], "the same from η of 0.2 to 0.6 eV, µΩ·cm": 51.4, "the same for the perfect crystal, which should give zero, µΩ·cm": 0.3, "states at the Fermi level, per eV and atom": 0.41, "the perfect crystal's states there": 0.31, "energy over the perfect crystal, eV per atom": 0.063}}, "the methods' range, as % of their mean": 8, "each element's rough share of the states at the Fermi level within the atoms' spheres, in r²SCAN, %": {"Sc": 72, "Al": 28}, "the relaxed cells, in PBEsol": {"density, g/cm³": 3.06, "the perfect crystal's density, g/cm³": 3.09, "swelling over the perfect crystal with as many sites, % by volume (unsure by 0.5 points or more)": 0.9, "the largest principal strain of any cell against the perfect crystal, at equal volumes, % (unsure by up to 2 points)": 0.1, "rms move of the atoms from their sites, Å": 0.04, "shortest and typical distance from an atom of the first element to the nearest of the second, Å": {"Sc–Sc": [2.91, 4.02], "Sc–Al": [2.81, 2.87], "Al–Al": [2.76, 2.87]}}, "the first cell": {"vectors, Å": [[0.002, 8.18, -12.272], [0.007, 12.269, 8.181], [16.359, 0.008, 0.002]], "atoms, Å": [["Al", 16.35, 8.2, -12.24], ["Al", 0.01, 10.19, -10.24], ["Al", 2.02, 8.17, -10.23], ["Al", 2.02, 2.02, 0.01], ["Al", 0.01, 6.15, -2.03], ["Al", 2.06, 4.09, -2.02], ["Al", 2.06, 6.16, -4.09], ["Al", 16.36, 6.14, 2.05], ["Al", 2.03, 4.09, 2.04], ["Al", 2.06, 6.13, 0.01], ["Al", 16.35, 8.19, -8.22], ["Al", 0.01, 10.18, -6.19], ["Al", 2.02, 8.18, -6.17], ["Al", 2.02, 10.19, -8.2], ["Al", 16.35, 10.22, -2.06], ["Al", 2.06, 8.17, -2.04], ["Al", 2.03, 10.2, -4.1], ["Al", 16.36, 10.22, 2.05], ["Al", 2.05, 8.17, 2.05], ["Al", 2.06, 10.21, 0.0], ["Al", 16.35, 10.26, 6.17], ["Al", 2.04, 16.36, -6.14], ["Al", 2.05, 10.22, 4.09], ["Al", 16.36, 14.3, -6.16], ["Al", 2.04, 12.26, -6.16], ["Al", 2.05, 6.13, 4.08], ["Al", 0.01, 14.32, -2.04], ["Al", 2.05, 12.27, -2.04], ["Al", 2.07, 14.33, -4.09], ["Al", 2.05, 12.25, 2.04], ["Al", 2.05, 14.33, -0.03], ["Al", 0.0, 2.01, -2.0], ["Al", 2.03, 12.27, 6.18], ["Al", 2.04, 14.31, 4.12], ["Al", 16.33, 18.48, -2.07], ["Al", 2.0, 18.46, -4.13], ["Al", 0.0, 6.19, -6.15], ["Al", 2.04, 4.12, -6.15], ["Al", 2.03, 6.19, -8.14], ["Al", 4.09, 10.22, -10.23], ["Al", 6.14, 8.2, -10.24], ["Al", 6.14, 2.05, -0.01], ["Al", 4.1, 6.15, -2.03], ["Al", 6.15, 4.09, -2.04], ["Al", 6.14, 6.15, -4.08], ["Al", 4.1, 6.14, 2.04], ["Al", 6.14, 4.1, 2.03], ["Al", 6.17, 6.17, 0.0], ["Al", 4.08, 10.22, -6.16], ["Al", 6.13, 8.19, -6.12], ["Al", 6.13, 10.26, -8.18], ["Al", 4.1, 10.2, -2.02], ["Al", 6.17, 8.18, -2.0], ["Al", 6.14, 10.23, -4.08], ["Al", 4.1, 10.21, 2.05], ["Al", 6.18, 8.18, 2.03], ["Al", 6.18, 10.19, 0.01], ["Al", 4.1, 10.26, 6.11], ["Al", 6.15, 16.38, -6.15], ["Al", 6.18, 10.25, 4.09], ["Al", 4.08, 14.3, -6.14], ["Al", 6.13, 12.25, -6.14], ["Al", 6.14, 14.32, -8.17], ["Al", 4.06, 14.33, -2.05], ["Al", 6.13, 12.25, -2.04], ["Al", 4.08, 14.3, 2.06], ["Al", 6.18, 12.26, 2.08], ["Al", 6.13, 14.28, -0.01], ["Al", 4.09, 2.04, -2.05], ["Al", 6.17, 12.28, 6.09], ["Al", 6.17, 14.29, 4.1], ["Al", 4.14, 18.44, -2.03], ["Al", 6.13, 16.38, -2.06], ["Al", 6.17, 18.42, -4.09], ["Al", 4.08, 6.16, -6.12], ["Al", 6.15, 4.09, -6.09], ["Al", 6.16, 6.15, -8.17], ["Al", 8.19, 10.25, -10.24], ["Al", 10.23, 8.2, -10.23], ["Al", 10.22, 2.06, 0.0], ["Al", 8.18, 6.18, -2.0], ["Al", 10.21, 4.1, -2.04], ["Al", 10.23, 6.15, -4.1], ["Al", 8.18, 6.16, 2.01], ["Al", 10.22, 4.11, 2.03], ["Al", 10.2, 6.17, 0.0], ["Al", 8.18, 10.24, -6.13], ["Al", 10.23, 8.2, -6.14], ["Al", 10.23, 10.24, -8.19], ["Al", 8.19, 10.18, -2.0], ["Al", 10.2, 8.18, -2.01], ["Al", 10.24, 10.2, -4.09], ["Al", 8.18, 8.19, 0.02], ["Al", 8.19, 10.23, 2.05], ["Al", 10.2, 8.18, 2.03], ["Al", 10.2, 10.2, 0.01], ["Al", 8.19, 10.27, 6.09], ["Al", 10.24, 16.37, -6.16], ["Al", 10.2, 10.25, 4.08], ["Al", 8.21, 14.3, -6.13], ["Al", 10.24, 12.27, -6.15], ["Al", 10.23, 6.14, 4.09], ["Al", 8.22, 14.3, -2.06], ["Al", 10.24, 12.26, -2.03], ["Al", 10.23, 14.31, -4.09], ["Al", 8.19, 14.27, 2.1], ["Al", 10.2, 12.27, 2.08], ["Al", 10.24, 14.32, 0.0], ["Al", 8.19, 12.26, 4.08], ["Al", 8.18, 2.03, -2.09], ["Al", 10.21, 12.28, 6.1], ["Al", 10.21, 14.29, 4.09], ["Al", 8.18, 18.42, -2.04], ["Al", 10.25, 16.35, -2.03], ["Al", 10.24, 18.43, -4.08], ["Al", 8.17, 6.14, -6.13], ["Al", 10.24, 16.34, 2.06], ["Al", 12.27, 10.23, -10.25], ["Al", 14.35, 8.19, -10.24], ["Al", 14.34, 2.03, 0.01], ["Al", 12.26, 6.15, -2.03], ["Al", 14.31, 4.1, -2.02], ["Al", 14.31, 6.16, -4.08], ["Al", 12.27, 6.14, 2.04], ["Al", 14.33, 4.09, 2.04], ["Al", 14.31, 6.14, 0.01], ["Al", 12.29, 10.23, -6.14], ["Al", 14.35, 8.2, -6.16], ["Al", 14.36, 10.22, -8.2], ["Al", 12.27, 10.22, -2.04], ["Al", 14.31, 8.19, -2.04], ["Al", 14.33, 10.22, -4.1], ["Al", 12.27, 10.22, 2.05], ["Al", 14.31, 8.18, 2.05], ["Al", 14.3, 10.22, 0.0], ["Al", 12.27, 10.24, 6.13], ["Al", 14.3, 16.35, -6.15], ["Al", 14.31, 10.22, 4.09], ["Al", 12.28, 14.31, -6.15], ["Al", 14.32, 12.27, -6.15], ["Al", 14.31, 6.13, 4.08], ["Al", 12.28, 14.3, -2.06], ["Al", 14.31, 12.26, -2.06], ["Al", 14.3, 14.3, -4.11], ["Al", 12.3, 14.3, 2.07], ["Al", 14.32, 12.24, 2.05], ["Al", 14.33, 14.28, -0.03], ["Al", 12.28, 2.04, -2.04], ["Al", 14.34, 12.28, 6.19], ["Al", 14.33, 14.32, 4.14], ["Al", 12.29, 18.43, -2.05], ["Al", 14.34, 16.36, -2.08], ["Al", 14.33, 18.45, -4.09], ["Al", 12.29, 6.15, -6.14], ["Al", 14.32, 4.13, -6.1], ["Al", 14.31, 6.2, -8.18], ["Sc", 0.01, 4.15, -4.03], ["Sc", 0.01, 4.13, -0.01], ["Sc", 0.0, 8.17, -4.06], ["Sc", 16.36, 8.18, 0.0], ["Sc", 16.36, 8.18, 4.09], ["Sc", 16.36, 12.3, -8.19], ["Sc", 16.36, 12.27, -4.1], ["Sc", 16.36, 12.2, -0.04], ["Sc", 16.34, 14.32, 2.06], ["Sc", 16.36, 12.23, 4.11], ["Sc", 16.31, 16.32, -4.16], ["Sc", 2.0, 16.51, -2.06], ["Sc", 16.31, 16.39, 0.02], ["Sc", 4.13, 0.01, -0.01], ["Sc", 4.09, 4.11, -4.07], ["Sc", 4.1, 4.08, 0.0], ["Sc", 4.14, 8.2, -8.17], ["Sc", 4.1, 8.19, -4.08], ["Sc", 4.08, 8.18, 0.02], ["Sc", 4.08, 8.18, 4.09], ["Sc", 4.09, 12.27, -8.21], ["Sc", 4.04, 12.19, -4.09], ["Sc", 6.15, 14.31, -4.1], ["Sc", 4.1, 12.25, 0.02], ["Sc", 4.08, 12.26, 4.09], ["Sc", 4.1, 16.44, -4.15], ["Sc", 4.17, 16.37, 0.07], ["Sc", 8.18, 8.2, -12.26], ["Sc", 8.18, 4.12, -4.07], ["Sc", 8.18, 4.07, -0.01], ["Sc", 8.13, 8.25, -8.18], ["Sc", 8.18, 8.19, -4.1], ["Sc", 8.19, 8.15, 4.11], ["Sc", 8.19, 12.27, -8.19], ["Sc", 8.24, 12.21, -4.08], ["Sc", 8.2, 12.29, -0.02], ["Sc", 8.24, 16.42, -4.1], ["Sc", 8.13, 16.3, 0.01], ["Sc", 10.23, 6.13, -8.17], ["Sc", 12.24, 0.02, -0.01], ["Sc", 12.27, 4.11, -4.06], ["Sc", 12.27, 4.09, 0.0], ["Sc", 12.29, 8.25, -8.18], ["Sc", 12.28, 8.19, -4.08], ["Sc", 12.29, 8.19, 0.01], ["Sc", 12.28, 8.18, 4.09], ["Sc", 12.27, 12.27, -8.2], ["Sc", 12.27, 12.25, -4.09], ["Sc", 12.27, 12.26, 0.0], ["Sc", 12.29, 12.26, 4.1], ["Sc", 12.28, 16.37, -4.11], ["Sc", 12.34, 16.3, 0.0]]}, "run_times": ["relaxations with the learned potential PET-MAD, and not DFT, 4 runs (208 atoms): 39 to 47 s each on 4 vCPUs (AMD EPYC).", "PBEsol relaxation, in VASP, 4 runs (208 atoms): 578 to 1,573 s each on 32 vCPUs (AMD EPYC, Intel Xeon).", "r²SCAN single point with optical matrix elements, in VASP, 6 runs (208 atoms): 1,644 to 2,764 s each on 32 vCPUs (AMD EPYC).", "PBEsol single point with optical matrix elements, in VASP, 6 runs (208 atoms): 1,026 to 2,054 s each on 32 vCPUs (AMD EPYC, Intel Xeon).", "LDA single point with optical matrix elements, in VASP, 6 runs (208 atoms): 1,323 to 2,169 s each on 32 vCPUs (AMD EPYC, Intel Xeon)."]}